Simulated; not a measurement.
{"film": "amorphous In–Ga–Zn oxide (In:Ga:Zn = 4:1:1)", "defect": "an oxygen vacancy", "method": "Plane-wave PAW DFT in VASP 6.6.1, with the potentials In_d, Ga_d_GW, Zn, O and H, at 450 eV, in a periodic amorphous cell of about 72 metal atoms, made self-consistent at the one k-point (¼, ¼, ¼). Each run begins with a rough one in PBEsol, which in a charged cell gives a BRMIX warning, as it starts from neutral atoms. Every run is a single point at a structure that r²SCAN relaxed in our DFT code, in a cell that a learned potential had quenched. A defect's structure is a minimum from a search about one site. It needn't be the lowest there, nor its charge the stable one. The cell has one defect for about 100 O, and a uniform background cancels any charge. Its O are matched to the perfect film's by the least movement, which also names any vacant site, and a distance from the defect is from the nearest of that site and its H. r²SCAN and LAK are meta-GGAs, and HSE06 is a screened hybrid. A quadrupole coupling, as NMR sees it, is C_Q = eQV_zz/h, where V_zz is the largest principal value in size of the electric field gradient at the nucleus, with the atoms at rest and no spin. η is that tensor's asymmetry, from 0 to 1, and near 1 the sign of C_Q means little. Q is 2.85783 for ²H, −25.58 for ¹⁷O, 772 for ¹¹⁵In, 107 for ⁷¹Ga and 122 for ⁶⁷Zn, in mb (Pyykkö, Mol. Phys. 116, 1328, 2018), the last good to 8%. The cores are frozen, so their polarisation is left out. The atoms described are any H, any hydroxyl's O, the nearest metal to any H on metal and, where electrons are trapped, the nearby metal or pair of metals whose spheres gain most s electrons in r²SCAN. Beside an H, those must also match the metals that hold the electrons in our DFT code. If that leaves no O or no metal, the most changed one is added, which is that within 4 Å whose 1s level the defect moves most, up or down. In, Ga and Zn count as bonded to O within 2.65, 2.35 and 2.5 Å, and to H within 2.45, 2.2 and 2.25, and H to O within 1.3.", "film's_making": "The film is modelled by 7 cubic, periodic and stoichiometric cells of 174 atoms, with no surface and no hydrogen of their own. A learned potential cooled each from a melt, at 10 K/ps from 1,900 to 700 K, at no pressure. 1 more of this film's cells was dropped for beginning to crystallise. r²SCAN relaxed the cells to zero pressure, though a cube keeps a shear stress of about 1 GPa, and aged them: it put a vacancy (neutral, and +2) or a proton at each O, or a hydride beside each metal atom, relaxed, undid that and relaxed again, and kept any form that was over 0.04 eV lower with no O–O or metal–metal bond. A wider search can still find lower ones. A sputtered or ALD film isn't made so, and its structure may differ.", "known_errors": "Against PySCF's r²SCAN with all electrons in 11 small molecules, the gradients at In, Ga and Zn were on average 10 to 12% too small with the usual potentials, and 2 to 4% with semicore ones, which free the next s and p shells. With either they were about 4% too small at O, and 3% too large at H. In four cells of amorphous InGaZnO₄, semicore potentials raised In's by 10%, Ga's by 9% and Zn's by 4%. No value here is corrected for that. In five defects' cells with the usual potentials, a cutoff of 600 eV or four k-points moved an element's in r²SCAN by under 1% on average. No larger cell was tried, and no second code has repeated a film.", "lab_check": "Against seven measured couplings of Zn, Ga and O in crystalline oxides and hydroxides, r²SCAN's median miss was 20%, which misses our bar of 15%, LAK's 20% and HSE06's 18%. r²SCAN's were 20 to 26% too small at three Ga, 43% at the one Zn, and up to 17% too large at three O. With semicore potentials, which we tried afterwards, its median miss was 18%. We found none at In or H, or in a film.", "series": "Quadrupole couplings: oxygen vacancies in amorphous In–Ga–Zn oxide (In:Ga:Zn = 4:1:1)", "cell": {"name": "cell 2, site 171", "atoms_with_no_defect": "In48 Ga12 Zn12 O102", "side_Å": 13.23, "film's_density_g/cm³": 6.37}, "charge": "+2", "metals_about_the_vacant_site_in_the_perfect_film": "In3Ga", "atoms_within_4_Å_of_the_defect_or_described_below,_by_their_numbers_in_this_cell,_xyz_in_Å": "the vacant site: 0.00 0.00 0.00; O 93: -0.03 -1.86 -0.59; In 19: 0.99 -1.04 1.71; In 11: -1.15 1.87 0.79; In 47: -1.94 -1.04 -0.92; Ga 49: 1.95 1.34 -0.61; O 82: 0.45 2.38 -0.41; O 91: 0.15 1.00 2.24; O 161: 2.47 0.50 0.96; O 150: -2.64 0.32 0.53; O 87: 2.05 0.15 -1.99; In 17: 1.89 -1.85 -1.56; O 159: -2.25 0.62 -2.16; O 117: -0.75 -1.64 2.69; O 129: 2.58 -2.05 0.43; O 155: -2.16 -3.07 0.44; In 14: 2.08 1.88 2.57; Ga 58: -0.64 -3.72 -0.55; O 172: -2.41 3.14 -0.40", "nuclei": [{"nucleus": "¹⁷O of atom 93", "is": "the most changed O within 4 Å", "neighbours_(and_how_many_O_each_metal_has)": "Ga at 1.96 Å (4 O), In at 2.11 Å (5 O), In at 2.16 Å (5 O), In at 2.65 Å (6 O)", "from_the_defect_Å": 1.96, "in_the_perfect_film": "Ga at 1.79 Å (4 O), In at 2.09 Å (5 O), In at 2.10 Å (6 O)", "moved_from_there_Å": 0.77, "in_the_perfect_film_in_r²SCAN": {"C_Q_MHz": 5.38, "η": 0.41}, "C_Q_MHz": {"r²SCAN": 3.4, "LAK": 3.22, "HSE06": 3.54}, "η": {"r²SCAN": 0.55, "LAK": 0.61, "HSE06": 0.52}}, {"nucleus": "¹¹⁵In of atom 47", "is": "the most changed metal within 4 Å", "neighbours": "O at 2.06, 2.10, 2.10, 2.11 and 2.45 Å; nearest metal Ga at 3.01 Å", "from_the_defect_Å": 2.39, "in_the_perfect_film": "O at 2.10, 2.17, 2.19, 2.20, 2.23 and 2.26 Å; nearest metal In at 3.28 Å", "moved_from_there_Å": 0.23, "in_the_perfect_film_in_r²SCAN": {"C_Q_MHz": 138, "η": 0.65}, "C_Q_MHz": {"r²SCAN": 226, "LAK": 222, "HSE06": 237}, "η": {"r²SCAN": 0.48, "LAK": 0.47, "HSE06": 0.48}}], "other_atoms_within_4_Å": {"columns": "the atom (and its neighbours), its distance from the defect in Å, C_Q in MHz in the perfect film in r²SCAN, the same here in r²SCAN, LAK and HSE06, and η here in r²SCAN", "rows": ["In 19 (6 O) 2.23 222 -224 -222 -239 0.68", "In 11 (5 O, was 6 O) 2.33 118 -119 118 127 1.00", "Ga 49 (4 O, was 5 O) 2.45 -12.1 10.5 10.5 10.9 0.88", "O 82 (In2Ga, was In2GaZn) 2.45 3.14 4.82 4.52 5.01 0.23", "O 91 (In4) 2.45 -2.61 3.77 3.61 3.89 0.32", "O 161 (In2GaZn) 2.70 2.77 -2.43 -2.36 -2.47 0.10", "O 150 (In4) 2.71 -1.90 3.48 3.29 3.63 0.49", "O 87 (In2Ga) 2.86 4.46 4.46 4.04 4.71 0.25", "In 17 (5 O) 3.08 82 115 -114 123 1.00", "O 159 (In2Ga) 3.18 4.64 5.15 4.79 5.42 0.31", "O 117 (In3) 3.24 5.63 5.38 4.94 5.70 0.52", "O 129 (In3Zn) 3.32 2.46 2.85 2.65 3.04 0.36", "O 155 (In3Ga, was In4) 3.78 3.14 -2.24 -2.02 -2.42 0.20", "In 14 (5 O) 3.80 -81 -88 -87 -95 0.57", "Ga 58 (4 O) 3.82 18.6 -21.5 -21.9 -22.6 0.96", "O 172 (In3Zn) 3.98 1.80 1.33 1.26 1.35 0.54"]}, "run_times": ["r²SCAN ground state, with core levels and field gradients, in VASP, 2 runs (173 to 174 atoms): 611 to 924 s each on 16 vCPUs (AMD EPYC).", "LAK ground state, with core levels and field gradients, in VASP (173 atoms): 1,156 s on 16 vCPUs (AMD EPYC).", "HSE06 ground state, with core levels and field gradients, in VASP (173 atoms): 4,207 s on 16 vCPUs (AMD EPYC)."]}